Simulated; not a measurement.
{"formula": "Rb2CoBr2F2", "space_group": "C2/m", "property": "magnetic ordering temperature, exchange couplings and magnons", "method": {"name": "r²SCAN+U+rVV10 (U = 2.3 eV on Co) fit to collinear orders' energies, with a classical Monte Carlo", "program": "The DFT code and UppASD 6.0.2", "known_error": "On oxides and fluorides with a U it was mostly too low, and came within a quarter of the measured ordering temperature for 7 of 9 in our first test but only 1 of 11 in a second, where it gave 0.1 to 2 times the measured one, and it was far too high for a ferromagnetic iodide."}, "notes": ["These values belong to the calculated collinear order, which may well not be the real one, and another order would have others.", "The couplings are from the energies of collinear orders, with the relaxed crystal held. 16 runs were made, in cells of up to 28 atoms. The k-meshes have 18 to 36 points.", "The model leaves out anisotropy, which can hold a collinear order against a small gain.", "The Curie–Weiss temperature is much rougher than an ordering temperature, and can have the wrong sign where couplings compete.", "A coupling's neighbours are the number of such pairs that an atom of its first site has, on average.", "With the same couplings, quantum spins S would have mean-field and Curie–Weiss temperatures (S + 1)/S times as large as these classical ones.", "With a U the couplings and magnons may still be too strong. Classical spins order too low, which can hide that in the temperature.", "The remaining notes are on the crystal's structure and ground state.", "In our tests on five chlorides and bromides, the gap in r²SCAN with a U was up to 1.5 eV too narrow. We have tested no fluoride, whose gap may be several eV too narrow.", "r²SCAN+U+rVV10 can choose the wrong magnetic order, or give one to a crystal that really has none."], "caution": "Some of these results are doubtful; see the notes after them.", "values": {"curie_temperature_K": null, "mean_field_temperature_K": null, "curie_weiss_temperature_K": 5.7, "model_keeps_the_order": false, "magnon_bandwidth_meV": null, "mean_spins_with_what_they_induce_μB": {"Co": 3.0}, "chief_couplings": [{"pair": "Co–Co", "distance_Å": 4.05, "neighbours": 2, "J_meV": 0.96}, {"pair": "Co–Co", "distance_Å": 7.55, "neighbours": 2, "J_meV": -0.05}, {"pair": "Co–Co", "distance_Å": 8.09, "neighbours": 2, "J_meV": -0.17}]}, "structure": {"cell": {"a": 12.915, "b": 4.047, "c": 7.546, "beta": 120.99}, "sites": [["Rb", "4i", 0.1835, 0, 0.7218], ["Co", "2a", 0, 0, 0], ["Br", "4i", 0.4552, 0, 0.7259], ["F", "4i", 0.165, 0, 0.069]], "relaxed_in": "r²SCAN+U+rVV10 (U = 2.3 eV on Co)", "starting_structure": "a calculated one from the Alexandria database"}, "ground_state": {"method": "r²SCAN+U+rVV10", "program": "dft", "energy_above_hull_meV_per_atom": 52, "magnetic_order": "ferromagnetic", "kind_of_order_is_decided_in_this_method": false}, "notes_on_the_results": {"notes": ["They are fitted to E = −Σ J e·e over pairs of unit vectors, so a positive J favours parallel spins. There are 5 couplings, out to 8.1 Å, which take in those of longer bonds. Of the couplings, 2 are too small to tell from none, and taken as none. The fit misses the energies by 0.01 meV per spin, where those energies span 2.0 meV per spin. One of the orders lies 0.10 meV per spin below the calculated order.", "All of one atom's couplings add up to: Co +1.48 meV.", "Cooled in UppASD, the model ends in a spiral or canted state, 0.10 meV per spin below this order. That gain is 11.9% of the cooled state's energy. In that state the Co–Co pairs at 7.55 Å that are parallel in this order have a mean cosine of −1.00.", "In a classical Monte Carlo (UppASD) the cooled state orders at 0.99 K, against 6.5 K in mean field. Since that state isn't the collinear order that was calculated, neither of its temperatures is given as a value. In one direction its order has next to no stiffness, since its layers or chains are hardly coupled or since couplings cancel, and a lone layer or chain of such spins never quite orders. So the Monte Carlo's figure is only an estimate: the temperature at which the order spreads across the finite sample that was simulated, or across one of its layers. Whether and where the real crystal orders would depend on its anisotropy and on quantum fluctuations, which are left out.", "The remaining notes are on the crystal's structure and ground state.", "The magnetic order is undecided, since the lowest states are too close to rank with confidence."]}, "run_times": {"this_property": ["r²SCAN+U+rVV10 single point, 10 runs (spin-polarised): from 10 s (14 atoms, 36 k-points) to 32 s (28 atoms, 18 k-points) on 16 vCPUs (Intel Xeon), summing to 3.5 min.", "r²SCAN+U+rVV10 single point, 6 runs (14 atoms, spin-polarised): from 21 s (30 k-points) to 31 s (36 k-points) on 4 vCPUs (Intel Xeon), summing to 2.5 min.", "UppASD, classical Heisenberg Monte Carlo temperature scan with the model's ground state (1 spin and 3 couplings per cell, supercells of some thousands of spins): 51 s on 16 vCPUs (AMD EPYC).", "Together these used 79 vCPU-minutes."]}}